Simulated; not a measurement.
{"material": "NbCr₂ on 4H-SiC(0001)", "family": "contacts to silicon carbide", "design": {"semiconductor": "4H-SiC", "face": "(0001)", "contact": "NbCr2"}, "name": "NbCr₂ on 4H-SiC(0001)", "semiconductor": "4H-SiC", "semiconductor_face": "(0001)", "contact": "NbCr2", "contact_structure": "relaxed from COD 1524739", "contact_space_group": "Fd-3m", "spin": "none, so any magnetic order is left out", "terminating_element": null, "segregated_element": null, "method": "Periodic cells of alternating semiconductor and contact, each with two interfaces and its own orientation of the contact, which takes the strain. The learned potential PET-MAD chose each cell's endings and arrangement. Our DFT code then relaxed all but the semiconductor's middle in r²SCAN (PAW, 480 eV). A barrier joins r²SCAN's Fermi level to the bulk's HSE06 band edges through the electrostatic potential in that middle, with spin–orbit coupling in the valence edge. It is the named face's, and the interface energy is the mean of that face's and the opposite one's. The interface energy is against the bulk semiconductor and the strained contact, whose strain energy is the learned potential's, at the chemical potentials given, which are in the middle of any range that is left free, and against the pure element for any added atoms. That with no reservoir has each cell at the potentials that favour it least, of those that the two crystals allow. A relaxation has settled once its forces are under 0.12 eV/Å and the next step promises under 0.03 eV, or once they are under 0.35 eV/Å and two steps have gained under 0.03 eV.", "check_against_measurements": {"summary": "This method failed its comparison with measurements on such contacts. Against 8 published barriers of cleanly laid or reacted contacts on bare 6H-SiC, it was 0.39 eV off (root mean square), and 0.18 eV too high on average. Seven more, on oxygen-covered 3C-SiC, were 0.71 eV too low. Over all 15, the difference between two contacts was 0.51 eV off, which is worse than the 0.41 eV of predicting none, and had the right sign in only 12 of 23 pairs that differ by 0.2 eV or more. Most compounds, and interface energies, are unchecked. The calculated gaps are 0.11 to 0.14 eV under the measured ones in Hara's thesis (Kyoto University). So these values are this method's, and aren't known to be a real contact's.", "properties": {}}, "notes": ["with one cell, the barrier is that of the arrangement found, and another search could give a different one", "on this polar face the barrier is rough, as the potential's slope in the semiconductor's middle is followed in a straight line to the face", "every interface is clean and at 0 K; the search lets the outer 3 to 4 Å of each crystal mix, which for a reactive metal can take up most or all of the contact, as that may be only 11 Å thick", "the search is short and can miss the lowest arrangement, and the barriers have no image lowering or band bending", "the k-mesh is shifted to leave out the zone's centre, so states at a band's very edge aren't sampled; a negative barrier means that the Fermi level lies in the band, and its size is rough", "VASP supplied the band edges' small steps from the k-mesh to the true extrema, and the spin–orbit shift", "the search could add or remove outer atoms, so the element that meets the contact needn't be the one that usually ends this face"], "electron_barrier_eV": 1.42, "hole_barrier_eV": 1.71, "hse06_band_gap_eV": 3.14, "interface_energy_J_per_m2": 1.85, "interface_energy_with_no_reservoir_J_per_m2": 2.17, "values_are": "means over the cells", "cells_without_a_result": 0, "barrier_standard_error_eV": 0.27, "barrier_standard_error_is": "from the 0.27 eV by which such a contact's cells usually scatter", "chemical_potentials_against_the_elements_eV": {"Si": -0.36, "C": -0.36, "Nb": -0.04, "Cr": -0.02}, "cells": [{"contact_face": "(111)", "contact_strains_percent": [-3.9, -3.9], "area_angstrom2": 57.4, "formula": "C63Cr39Nb24Si69", "electron_barrier_eV": 1.42, "hole_barrier_eV": 1.71, "interface_energy_J_per_m2": 1.85, "rough_electron_barrier_at_the_opposite_face_eV": 1.53, "k_mesh": [4, 4, 1], "largest_force_eV_per_angstrom": 0.288, "relaxation_settled": true, "thickest_mixed_layer_angstrom": 0.0, "contact_atoms": 63, "contact_atoms_over_3.6_angstrom_from_the_semiconductors": 45, "structure_from_the_learned_potential": {"lattice_angstrom": [[-1.538, 7.991, 0.0], [-6.152, -5.327, 0.0], [-0.508, 0.895, 39.428]], "species": ["Cr", "Cr", "Cr", "Cr", "Cr", "Cr", "Cr", "Cr", "Cr", "Nb", "Nb", "Nb", "Cr", "Cr", "Cr", "Nb", "Nb", "Nb", "Si", "Si", "Si", "Si", "Si", "Si", "C", "C", "C", "C", "C", "C", "C", "Si", "Si", "Si", "Si", "Si", "Si", "Si", "C", "C", "C", "C", "C", "C", "C", "Si", "Si", "Si", "Si", "Si", "Si", "Si", "C", "C", "C", "C", "C", "C", "C", "Si", "Si", "Si", "Si", "Si", "Si", "Si", "C", "C", "C", "C", "C", "C", "C", "Si", "Si", "Si", "Si", "Si", "Si", "Si", "C", "C", "C", "C", "C", "C", "C", "Si", "Si", "Si", "Si", "Si", "Si", "Si", "C", "C", "C", "C", "C", "C", "C", "Si", "Si", "Si", "Si", "Si", "Si", "Si", "C", "C", "C", "C", "C", "C", "C", "Si", "Si", "Si", "Si", "Si", "Si", "Si", "C", "C", "C", "C", "C", "C", "C", "Si", "Si", "Si", "Si", "Si", "Si", "Si", "C", "C", "C", "C", "C", "C", "C", "Si", "Si", "Si", "Si", "Si", "Si", "Si", "Cr", "Nb", "Nb", "Nb", "Cr", "Cr", "Nb", "Nb", "Nb", "Cr", "Cr", "Cr", "Cr", "Cr", "Cr", "Cr", "Cr", "Cr", "Nb", "Nb", "Nb", "Cr", "Cr", "Cr", "Nb", "Nb", "Nb", "Cr", "Cr", "Cr", "Cr", "Cr", "Cr", "Cr", "Cr", "Cr", "Nb", "Nb", "Nb", "Cr", "Cr", "Cr", "Nb", "Nb", "Nb"], "cartesian_positions_angstrom": [[-2.826, 1.339, -16.285], [-4.38, -3.129, -16.278], [-3.595, 5.353, -16.272], [-0.506, 1.772, -16.281], [-1.292, -0.456, -16.275], [-4.335, 3.095, -16.279], [-1.278, 5.791, -16.178], [-5.922, -1.338, -16.184], [-5.115, 0.867, -16.191], [-3.7, -0.928, -14.66], [-6.582, 2.588, -14.656], [-2.035, 3.662, -14.655], [-2.571, 6.325, -14.096], [-5.734, -2.717, -14.102], [-4.013, 1.72, -14.107], [-1.543, 0.89, -13.878], [-4.62, 4.435, -13.858], [-6.156, -0.003, -12.979], [-1.487, 7.542, -12.235], [-3.494, 0.178, -12.239], [-1.18, 2.928, -12.234], [-2.63, 5.027, -12.201], [-5.097, 2.416, -12.203], [-4.586, -2.124, -12.2], [-6.154, -0.002, -10.42], [-1.552, 7.951, -10.383], [-3.105, 0.028, -10.383], [-1.5, 2.669, -10.382], [-3.042, 5.274, -10.371], [-4.677, 2.655, -10.372], [-4.589, -2.61, -10.371], [-1.565, -0.907, -9.8], [-3.079, 1.803, -9.799], [-6.126, -3.568, -9.799], [-4.616, 4.436, -9.793], [-1.479, 4.445, -9.732], [-4.653, -0.842, -9.732], [-6.176, 1.717, -9.732], [-3.077, 1.786, -7.901], [-1.549, -0.896, -7.902], [-6.142, -3.56, -7.901], [-4.615, 4.437, -7.894], [-1.531, 4.433, -7.853], [-4.615, -0.882, -7.854], [-6.16, 1.77, -7.854], [-1.538, 0.886, -7.268], [-6.148, 3.548, -7.246], [-3.079, -1.781, -7.247], [-3.077, 3.554, -7.246], [-4.612, 0.893, -7.236], [-6.147, -1.784, -7.236], [-1.545, 6.212, -7.236], [-1.538, 0.887, -5.365], [-3.078, 3.55, -5.351], [-6.151, -1.78, -5.345], [-1.541, 6.216, -5.345], [-3.074, -1.778, -5.352], [-4.611, 0.89, -5.345], [-6.151, 3.554, -5.351], [-6.153, -3.554, -4.725], [-1.54, 4.438, -4.725], [-4.612, -0.89, -4.725], [-6.152, 1.777, -4.725], [-1.54, -0.887, -4.725], [-3.074, 1.775, -4.725], [-4.614, 4.439, -4.724], [-6.152, -3.552, -2.836], [-1.538, 4.44, -2.836], [-4.614, -0.888, -2.836], [-6.152, 1.776, -2.836], [-1.538, -0.888, -2.836], [-3.076, 1.776, -2.836], [-4.614, 4.44, -2.836], [-4.614, -2.664, -2.205], [-6.152, 0.0, -2.205], [-3.076, 0.0, -2.205], [-4.614, 2.664, -2.205], [0.0, 0.0, -2.205], [-1.538, 2.664, -2.205], [-3.076, 5.327, -2.205], [-4.614, -2.664, -0.312], [-6.152, 0.0, -0.312], [-3.076, 0.0, -0.312], [-4.614, 2.664, -0.312], [0.0, 0.0, -0.312], [-1.538, 2.664, -0.312], [-3.076, 5.327, -0.312], [-6.152, -3.552, 0.312], [-1.538, 4.44, 0.312], [-4.614, -0.888, 0.312], [-6.152, 1.776, 0.312], [-1.538, -0.888, 0.312], [-3.076, 1.776, 0.312], [-4.614, 4.44, 0.312], [-6.152, -3.552, 2.199], [-1.538, 4.44, 2.199], [-4.614, -0.888, 2.199], [-6.152, 1.776, 2.199], [-1.538, -0.888, 2.199], [-3.076, 1.776, 2.199], [-4.614, 4.44, 2.199], [-1.538, 0.888, 2.83], [-3.076, 3.552, 2.83], [-6.152, -1.776, 2.83], [-1.538, 6.215, 2.83], [-3.076, -1.776, 2.83], [-4.614, 0.888, 2.83], [-6.152, 3.552, 2.83], [-1.544, 0.88, 4.736], [-3.071, 3.543, 4.722], [-6.151, -1.775, 4.726], [-1.541, 6.227, 4.735], [-3.064, -1.777, 4.736], [-4.622, 0.89, 4.722], [-6.145, 3.56, 4.722], [-6.152, -3.559, 5.337], [-1.543, 4.446, 5.336], [-4.605, -0.885, 5.337], [-6.154, 1.794, 5.351], [-1.538, -0.887, 5.388], [-3.088, 1.764, 5.351], [-4.596, 4.434, 5.351], [-1.547, 4.449, 7.215], [-6.152, -3.561, 7.216], [-4.602, -0.881, 7.216], [-3.098, 1.758, 7.247], [-4.584, 4.432, 7.247], [-6.156, 1.808, 7.247], [-1.537, -0.885, 7.325], [-4.6, -2.67, 7.793], [-6.151, 0.019, 7.792], [-1.552, 2.659, 7.792], [-4.613, 2.666, 7.903], [-3.063, 5.319, 7.937], [-3.092, -0.002, 7.937], [-6.146, -5.309, 7.938], [-1.569, 2.651, 9.635], [-4.586, -2.68, 9.636], [-6.15, 0.035, 9.635], [-4.615, 2.665, 9.832], [-3.049, 5.3, 9.889], [-3.118, -0.009, 9.89], [-6.141, -5.288, 9.89], [-6.167, -3.396, 10.297], [-1.396, 4.375, 10.298], [-4.743, -0.977, 10.3], [-3.044, 1.822, 10.471], [-6.129, 1.726, 10.472], [-4.669, 4.446, 10.472], [-1.538, -0.886, 10.581], [-4.613, 2.669, 12.372], [-2.668, 4.654, 12.438], [-5.757, -4.627, 12.439], [-3.874, -0.006, 12.439], [-6.153, -1.766, 12.619], [-1.535, -0.877, 13.012], [-2.051, 1.896, 13.374], [-3.686, -2.714, 13.375], [-6.56, 0.838, 13.379], [-3.619, 3.549, 14.822], [-5.87, 3.086, 14.826], [-4.344, 1.367, 14.828], [-1.268, 4.004, 14.865], [-5.127, -0.897, 14.866], [-5.903, -3.096, 14.866], [-0.497, 0.011, 14.999], [-2.817, 5.759, 14.999], [-2.83, -0.433, 14.999], [-2.056, 1.817, 16.426], [-3.616, -2.688, 16.423], [-6.625, 0.878, 16.43], [-5.653, -4.447, 16.99], [-2.566, 4.458, 16.989], [-4.079, -0.01, 16.989], [-4.614, 2.663, 17.459], [-6.153, -1.77, 17.489], [-1.532, -0.886, 17.539], [-4.628, -3.564, 19.03], [-1.522, 5.338, 19.061], [-3.073, 0.896, 19.05], [-0.775, 1.34, 19.057], [-3.849, 4.882, 19.046], [-5.366, 0.442, 19.039], [-6.911, 2.212, 19.056], [-2.312, 3.129, 19.037], [-3.844, -1.34, 19.054], [-4.613, 2.663, 20.574], [-6.154, -1.769, 20.584], [-1.531, -0.883, 20.602], [-2.05, 1.781, 21.093], [-3.589, -2.665, 21.082], [-6.66, 0.89, 21.141], [-5.622, -4.453, 21.675], [-2.555, 4.465, 21.675], [-4.123, -0.001, 21.673]]}, "structure_relaxed_in_r2scan": {"lattice_angstrom": [[-1.538, 7.991, 0.0], [-6.152, -5.327, 0.0], [-0.505, 0.89, 39.538]], "species": ["Cr", "Cr", "Cr", "Cr", "Cr", "Cr", "Cr", "Cr", "Cr", "Nb", "Nb", "Nb", "Cr", "Cr", "Cr", "Nb", "Nb", "Nb", "Si", "Si", "Si", "Si", "Si", "Si", "C", "C", "C", "C", "C", "C", "C", "Si", "Si", "Si", "Si", "Si", "Si", "Si", "C", "C", "C", "C", "C", "C", "C", "Si", "Si", "Si", "Si", "Si", "Si", "Si", "C", "C", "C", "C", "C", "C", "C", "Si", "Si", "Si", "Si", "Si", "Si", "Si", "C", "C", "C", "C", "C", "C", "C", "Si", "Si", "Si", "Si", "Si", "Si", "Si", "C", "C", "C", "C", "C", "C", "C", "Si", "Si", "Si", "Si", "Si", "Si", "Si", "C", "C", "C", "C", "C", "C", "C", "Si", "Si", "Si", "Si", "Si", "Si", "Si", "C", "C", "C", "C", "C", "C", "C", "Si", "Si", "Si", "Si", "Si", "Si", "Si", "C", "C", "C", "C", "C", "C", "C", "Si", "Si", "Si", "Si", "Si", "Si", "Si", "C", "C", "C", "C", "C", "C", "C", "Si", "Si", "Si", "Si", "Si", "Si", "Si", "Cr", "Nb", "Nb", "Nb", "Cr", "Cr", "Nb", "Nb", "Nb", "Cr", "Cr", "Cr", "Cr", "Cr", "Cr", "Cr", "Cr", "Cr", "Nb", "Nb", "Nb", "Cr", "Cr", "Cr", "Nb", "Nb", "Nb", "Cr", "Cr", "Cr", "Cr", "Cr", "Cr", "Cr", "Cr", "Cr", "Nb", "Nb", "Nb", "Cr", "Cr", "Cr", "Nb", "Nb", "Nb"], "cartesian_positions_angstrom": [[-2.832, 1.36, -16.275], [-4.386, -3.137, -16.282], [-3.604, 5.362, -16.279], [-0.511, 1.761, -16.274], [-1.306, -0.438, -16.279], [-4.326, 3.11, -16.272], [-1.282, 5.799, -16.227], [-5.918, -1.348, -16.221], [-5.112, 0.885, -16.222], [-3.742, -0.905, -14.713], [-6.58, 2.536, -14.709], [-1.99, 3.707, -14.71], [-2.586, 6.33, -14.121], [-5.732, -2.742, -14.123], [-3.988, 1.723, -14.114], [-1.537, 0.894, -13.93], [-4.611, 4.438, -13.915], [-6.146, -0.002, -12.88], [-1.455, 7.542, -12.24], [-3.48, 0.142, -12.242], [-1.208, 2.943, -12.246], [-2.655, 5.07, -12.197], [-5.051, 2.438, -12.197], [-4.592, -2.17, -12.2], [-6.15, -0.002, -10.39], [-1.54, 7.957, -10.392], [-3.1, 0.015, -10.39], [-1.512, 2.676, -10.394], [-3.041, 5.285, -10.367], [-4.668, 2.653, -10.366], [-4.595, -2.615, -10.368], [-1.554, -0.901, -9.795], [-3.078, 1.794, -9.798], [-6.134, -3.562, -9.8], [-4.614, 4.438, -9.79], [-1.486, 4.446, -9.727], [-4.646, -0.85, -9.727], [-6.17, 1.725, -9.726], [-3.075, 1.784, -7.896], [-1.547, -0.893, -7.895], [-6.145, -3.559, -7.898], [-4.614, 4.439, -7.888], [-1.532, 4.434, -7.847], [-4.614, -0.881, -7.846], [-6.159, 1.771, -7.846], [-1.538, 0.887, -7.263], [-6.15, 3.551, -7.247], [-3.078, -1.779, -7.246], [-3.078, 3.553, -7.246], [-4.612, 0.893, -7.235], [-6.148, -1.782, -7.236], [-1.545, 6.213, -7.234], [-1.538, 0.888, -5.36], [-3.079, 3.55, -5.349], [-6.152, -1.78, -5.343], [-1.542, 6.216, -5.343], [-3.074, -1.778, -5.349], [-4.611, 0.89, -5.343], [-6.152, 3.554, -5.35], [-6.152, -3.554, -4.725], [-1.54, 4.438, -4.725], [-4.612, -0.89, -4.725], [-6.152, 1.777, -4.725], [-1.539, -0.888, -4.725], [-3.075, 1.776, -4.725], [-4.614, 4.439, -4.725], [-6.152, -3.552, -2.836], [-1.538, 4.44, -2.836], [-4.614, -0.888, -2.836], [-6.152, 1.776, -2.836], [-1.538, -0.888, -2.836], [-3.076, 1.776, -2.836], [-4.614, 4.44, -2.836], [-4.614, -2.664, -2.205], [-6.152, 0.0, -2.205], [-3.076, 0.0, -2.205], [-4.614, 2.664, -2.205], [0.0, 0.0, -2.205], [-1.538, 2.664, -2.205], [-3.076, 5.327, -2.205], [-4.614, -2.664, -0.312], [-6.152, 0.0, -0.312], [-3.076, 0.0, -0.312], [-4.614, 2.664, -0.312], [0.0, 0.0, -0.312], [-1.538, 2.664, -0.312], [-3.076, 5.327, -0.312], [-6.152, -3.552, 0.312], [-1.538, 4.44, 0.312], [-4.614, -0.888, 0.312], [-6.152, 1.776, 0.312], [-1.538, -0.888, 0.312], [-3.076, 1.776, 0.312], [-4.614, 4.44, 0.312], [-6.152, -3.552, 2.199], [-1.538, 4.44, 2.199], [-4.614, -0.888, 2.199], [-6.152, 1.776, 2.199], [-1.538, -0.888, 2.199], [-3.076, 1.776, 2.199], [-4.614, 4.44, 2.199], [-1.538, 0.888, 2.83], [-3.076, 3.552, 2.83], [-6.152, -1.776, 2.83], [-1.538, 6.215, 2.83], [-3.076, -1.776, 2.83], [-4.614, 0.888, 2.83], [-6.152, 3.552, 2.83], [-1.538, 0.878, 4.729], [-3.071, 3.542, 4.716], [-6.151, -1.776, 4.726], [-1.545, 6.22, 4.729], [-3.066, -1.772, 4.729], [-4.623, 0.889, 4.716], [-6.144, 3.559, 4.716], [-6.15, -3.56, 5.34], [-1.544, 4.442, 5.34], [-4.607, -0.884, 5.34], [-6.16, 1.789, 5.339], [-1.537, -0.889, 5.389], [-3.082, 1.76, 5.338], [-4.596, 4.441, 5.339], [-1.545, 4.443, 7.22], [-6.149, -3.562, 7.22], [-4.604, -0.883, 7.219], [-3.086, 1.751, 7.218], [-4.585, 4.44, 7.219], [-6.164, 1.798, 7.22], [-1.536, -0.889, 7.334], [-4.595, -2.673, 7.802], [-6.151, 0.018, 7.803], [-1.552, 2.652, 7.801], [-4.611, 2.663, 7.831], [-3.065, 5.308, 7.94], [-3.094, 0.0, 7.938], [-6.139, -5.311, 7.94], [-1.574, 2.653, 9.648], [-4.585, -2.692, 9.651], [-6.138, 0.037, 9.652], [-4.61, 2.663, 9.691], [-3.052, 5.293, 9.908], [-3.112, -0.004, 9.903], [-6.133, -5.293, 9.907], [-6.178, -3.394, 10.331], [-1.382, 4.38, 10.331], [-4.735, -0.991, 10.332], [-3.098, 1.852, 10.46], [-6.067, 1.76, 10.463], [-4.669, 4.376, 10.461], [-1.538, -0.889, 10.6], [-4.627, 2.674, 12.651], [-2.685, 4.592, 12.489], [-5.701, -4.61, 12.5], [-3.936, 0.047, 12.5], [-6.148, -1.77, 12.598], [-1.543, -0.886, 12.997], [-2.052, 1.878, 13.444], [-3.671, -2.713, 13.444], [-6.578, 0.844, 13.455], [-3.614, 3.56, 14.927], [-5.887, 3.085, 14.938], [-4.347, 1.366, 14.935], [-1.267, 4.014, 14.91], [-5.134, -0.903, 14.913], [-5.912, -3.096, 14.903], [-0.511, 0.021, 15.008], [-2.821, 5.766, 15.004], [-2.843, -0.434, 15.008], [-2.062, 1.814, 16.539], [-3.618, -2.676, 16.541], [-6.65, 0.887, 16.537], [-5.653, -4.438, 17.033], [-2.568, 4.456, 17.033], [-4.094, 0.002, 17.033], [-4.614, 2.669, 17.56], [-6.154, -1.771, 17.535], [-1.543, -0.879, 17.568], [-4.624, -3.553, 19.123], [-1.533, 5.336, 19.119], [-3.073, 0.894, 19.125], [-0.767, 1.341, 19.121], [-3.85, 4.891, 19.126], [-5.375, 0.445, 19.116], [-6.92, 2.217, 19.122], [-2.31, 3.127, 19.126], [-3.848, -1.33, 19.12], [-4.611, 2.674, 20.678], [-6.154, -1.78, 20.67], [-1.543, -0.876, 20.674], [-2.051, 1.782, 21.198], [-3.589, -2.656, 21.199], [-6.655, 0.89, 21.203], [-5.621, -4.472, 21.718], [-2.536, 4.48, 21.717], [-4.125, 0.005, 21.718]]}}], "notes_on_the_results": {"notes": ["the search could add or remove atoms at the chemical potentials given, as if from a reservoir, and the interface energy includes what that gained; had the two crystals been their only source, with pure elements left over, the same cells would give 2.17 J/m², or less if those elements reacted in turn"]}, "run_times": ["structure search with the learned potential PET-MAD, 2 runs (195 to 235 atoms): 1,492 to 1,839 s each on 16 vCPUs (AMD EPYC).", "r²SCAN relaxation in our DFT code (195 atoms): 313 s on 16 vCPUs (AMD EPYC).", "r²SCAN single point in our DFT code (195 atoms): 1,418 s on 16 vCPUs (AMD EPYC)."]}